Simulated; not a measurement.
{"formula": "Ba3CaPt2", "space_group": "C2/m", "property": "orbital make-up of the electronic states", "method": {"name": "r²SCAN+rVV10, with Löwdin's projections of the states", "program": "our DFT code", "known_error": "In our tests on 61 crystals, our DFT code and VASP agreed within 0.05 eV on a centre and 1 point on a share nine times in ten, but another choice of orbitals often changes a share by 10 to 60% of itself, and typically moves a centre by 0.1 eV, or by 0.3 for an early metal's d and 0.7 for a metal's p."}, "notes": ["Our DFT code projects the states on free atoms' orbitals, made orthogonal by Löwdin's method, and our own script averages over energy, so counts and shares are approximate.", "A shell's centre is the mean energy of the middle 80% of its filled states, over all its element's atoms, and its marks are the means around their 10% and 90% points. Its count includes its share of the bonds, so a formally empty shell has one too.", "Energies are from the Fermi level, and states are counted down to −12 eV, or −17 for Ba 5p. A shell may have gaps between its marks, so its centre is a mean and needn't be a level. Weight in a distant band can pull a mark far out, and the centre too.", "Densities of states are of both spins, and are converged to about 5%, except beside narrow peaks and in dips. Those at the Fermi level are averaged over about 0.1 eV, so beside a steep edge they take in its tail.", "The rest of the states lies in shells that aren't named, such as most elements' outer s, or in no orbital, as between the atoms. Most metals' empty p shells aren't projected on, so their neighbours' counts and shares take in part of that weight.", "The empty d shells of Ba and Ca are projected on for the shares, and not for the counts.", "The d shells of Ba and Ca are wide enough to take in part of the neighbours' states, so their weight at the Fermi level can be too high.", "These states are calculated without spin–orbit coupling, which would split Ba 5p and Pt 5d."], "structure": {"cell": {"a": 19.038, "b": 4.483, "c": 14.512, "beta": 127.58}, "sites": [["Ba", "4i", 0.0622, 0, 0.199], ["Ba", "4i", 0.1791, 0, 0.553], ["Ba", "4i", 0.311, 0, 0.9475], ["Ca", "4i", 0.4421, 0, 0.2962], ["Pt", "4i", 0.1214, 0, 0.8628], ["Pt", "4i", 0.3755, 0, 0.6233]], "relaxed_in": "r²SCAN+rVV10", "starting_structure": "a calculated one from the Alexandria database"}, "values": {"filled_shells": {"Ba 5p": {"electrons_per_atom": 6.0, "centre_eV": -14.05, "lower_mark_eV": -14.3, "upper_mark_eV": -13.9}, "Pt 5d": {"electrons_per_atom": 9.5, "centre_eV": -2.97, "lower_mark_eV": -3.3, "upper_mark_eV": -2.7}}, "states_at_the_fermi_level_per_eV_per_atom": 0.43, "mean_states_per_eV_per_atom_in_ranges_from_the_fermi_level": {"−1.5 to 0 eV": 0.43, "−0.3 to 0 eV": 0.43, "0 to 0.3 eV": 0.53, "0 to 1.5 eV": 0.91}, "shares_at_the_fermi_level_percent": {"Ba 5d": 53, "Ca 3d": 7, "Pt 5d": 3, "the rest": 37}, "states_at_the_fermi_level_per_eV_per_atom_of_its_element": {"Ba 5d": 0.45, "Ca 3d": 0.18, "Pt 5d": 0.04}}, "ground_state": {"method": "r²SCAN+rVV10", "program": "our DFT code", "energy_above_hull_meV_per_atom": 49, "magnetic_order": "none"}, "notes_on_the_results": {"notes": ["Within 1.5 eV of the Fermi level the density of states, per eV and atom and averaged over about 0.1 eV, is highest (1.27) at +1.15 eV. Within 1.5 eV of the Fermi level it is lowest (0.098) at the lower end of that range."]}, "run_times": {"this_property": ["Our DFT code, r²SCAN+rVV10 single point with density of states, 2 runs (12 atoms, 8×8×8 k-mesh, 15×15×15 k-mesh for the density of states): 5.4 to 5.8 min each on 16 vCPUs (AMD EPYC).", "Of these, the runs added for the analysis of the shells (methods run: r²SCAN+rVV10) used 87 vCPU-minutes.", "Of these, the runs added for the analysis of the Fermi level (methods run: r²SCAN+rVV10) used 92 vCPU-minutes.", "A calculation may also rest on runs that weren't added for it."]}}